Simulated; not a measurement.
{"formula": "K6Na14ZnTl18", "space_group": "Pm-3", "property": "electric field gradients and quadrupole couplings", "method": {"name": "r²SCAN", "program": "dft", "known_error": "In our tests on 74 crystals, 83 quadrupole couplings of various elements lay typically 10% from the measured ones, and within 25% four times in five, though small ones can be far off."}, "notes": ["The gradients are for atoms at rest. Vzz is the tensor's principal value of largest size. A coupling is the size of eQVzz/h, for the isotope's tabulated quadrupole moment Q (Stone, IAEA, INDC(NDS)-0833, 2021). A site's number counts its element's sites in the structure's order.", "Spin–orbit coupling is left out, which can move the gradients at and beside Tl. In our tests it moved some heavy elements' by next to nothing, and Bi's in Bi₂Se₃ by over half.", "We haven't compared a gradient at Tl1 and Tl2 with measurement, so the known error doesn't cover it.", "The remaining notes are on the crystal's structure and ground state.", "With spin–orbit coupling a gap in r²SCAN is usually too narrow, so it needn't be nearer the real one than the gap without."], "caution": "Some of these results are doubtful; see the notes after them.", "structure": {"cell": {"a": 10.576}, "sites": [["K", "6f", 0.1881, 0, 0.5], ["Na", "6g", 0.3312, 0.5, 0], ["Na", "8i", 0.2809, 0.2809, 0.2809], ["Zn", "1a", 0, 0, 0], ["Tl", "6h", 0.2792, 0.5, 0.5], ["Tl", "12j", 0, 0.1534, 0.2521]], "relaxed_in": "r²SCAN", "starting_structure": "a calculated one from the Materials Project"}, "values": {"sites": {"K": {"Vzz_1e21_V_per_m2": -1.98, "asymmetry": 0.21, "isotope": "39K", "quadrupole_coupling_size_MHz": 2.89, "highest_NQR_line_MHz": 1.46}, "Na1": {"Vzz_1e21_V_per_m2": 0.192, "asymmetry": 0.39, "Vzz_axis": "along ⟨100⟩", "isotope": "23Na", "quadrupole_coupling_size_MHz": 0.482, "highest_NQR_line_MHz": 0.247}, "Na2": {"Vzz_1e21_V_per_m2": -1.36, "asymmetry": 0.0, "Vzz_axis": "along ⟨111⟩", "isotope": "23Na", "quadrupole_coupling_size_MHz": 3.42, "highest_NQR_line_MHz": 1.71}, "Zn": {"Vzz_1e21_V_per_m2": 0.0}, "Tl1": {"Vzz_1e21_V_per_m2": -10.7, "asymmetry": 0.16}, "Tl2": {"Vzz_1e21_V_per_m2": 5.5, "asymmetry": 0.89}}}, "ground_state": {"method": "r²SCAN", "program": "dft", "energy_above_hull_meV_per_atom": 1, "magnetic_order": "none"}, "notes_on_the_results": {"notes": ["Where the asymmetry is near 1, Vzz's sign and axis say little.", "The remaining notes are on the crystal's structure and ground state.", "In r²SCAN, a gap as narrow as this crystal's is often half the real one, or less."]}, "run_times": {"this_property": ["r²SCAN single point with electric field gradients (39 atoms, 32 k-points): 13 s on 16 vCPUs (AMD EPYC)."]}}